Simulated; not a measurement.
{"formula": "Ba2MgUO6", "space_group": "Fm-3m", "property": "orbital make-up of the electronic states", "method": {"name": "r²SCAN, with Löwdin's projections of the states", "program": "our DFT code", "known_error": "In our tests on 61 crystals, our DFT code and VASP agreed within 0.05 eV on a centre and 1 point on a share nine times in ten, but another choice of orbitals often changes a share by 10 to 60% of itself, and typically moves a centre by 0.1 eV, or by 0.3 for an early metal's d and 0.7 for a metal's p."}, "notes": ["Our DFT code projects the states on free atoms' orbitals, made orthogonal by Löwdin's method, and our own script averages over energy, so counts and shares are approximate.", "A shell's centre is the mean energy of the middle 80% of its filled states, over all its element's atoms, and its marks are the means around their 10% and 90% points. Its count includes its share of the bonds, so a formally empty shell has one too.", "What a shell has below the lowest energy that is counted, as in the 2s bands of N, O and F, is left out, so its count can be short.", "Energies are from the valence-band top, and states are counted down to −12 eV, or −17 for Ba 5p. A shell may have gaps between its marks, so its centre is a mean and needn't be a level. Weight in a distant band can pull a mark far out, and the centre too.", "In reality the 5f states of U are much changed by spin–orbit coupling and by correlation, which are left out, so their figures are only a rough guide.", "The shares of the highest filled and the lowest empty state are means over any states that are degenerate with them. Those within 0.3 eV can differ, since a flatter band nearby can outweigh that state.", "The rest of the states lies in shells that aren't named, such as most elements' outer s, or in no orbital, as between the atoms. Most metals' empty p shells aren't projected on, so their neighbours' counts and shares take in part of that weight.", "The empty d shell of Ba is projected on for the shares, and not for the counts.", "The d shells of Ba and U are wide enough to take in part of the neighbours' states, so their weight in the filled states can be too high.", "These states are calculated without spin–orbit coupling, which would split Ba 5p.", "The remaining notes are on the crystal's structure and ground state.", "Where empty 5f levels set the gap, that in r²SCAN can be far narrower than a hybrid functional's, and we haven't tested it against measurement.", "With spin–orbit coupling a gap in r²SCAN is usually too narrow, so it needn't be nearer the real one than the gap without."], "structure": {"cell": {"a": 8.391}, "sites": [["Ba", "8c", 0.25, 0.25, 0.25], ["Mg", "4a", 0, 0, 0], ["U", "4b", 0.5, 0.5, 0.5], ["O", "24e", 0.2518, 0, 0]], "relaxed_in": "r²SCAN", "starting_structure": "a calculated one from the Materials Project"}, "values": {"filled_shells": {"Ba 5p": {"electrons_per_atom": 5.9, "centre_eV": -10.79, "lower_mark_eV": -11.0, "upper_mark_eV": -10.0}, "U 6d": {"electrons_per_atom": 1.9, "centre_eV": -2.93, "lower_mark_eV": -6.6, "upper_mark_eV": -2.3}, "U 5f": {"electrons_per_atom": 2.5, "centre_eV": -1.79, "lower_mark_eV": -2.6, "upper_mark_eV": -0.8}, "O 2p": {"electrons_per_atom": 4.9, "centre_eV": -1.8, "lower_mark_eV": -3.3, "upper_mark_eV": -0.3}}, "shares_within_0.3_eV_of_the_valence_band_top_percent": {"O 2p": 87, "U 5f": 4, "Ba 5d": 1, "the rest": 7}, "shares_within_0.3_eV_of_the_conduction_band_bottom_percent": {"U 5f": 98, "Ba 5d": 1, "the rest": 1}, "shares_of_the_highest_filled_state_percent": {"O 2p": 87, "U 5f": 4, "Ba 5d": 1, "the rest": 8}, "shares_of_the_lowest_empty_state_percent": {"U 5f": 98, "Ba 5d": 1, "the rest": 1}}, "ground_state": {"method": "r²SCAN", "program": "our DFT code", "energy_above_hull_meV_per_atom": 0, "magnetic_order": "none"}, "notes_on_the_results": {"notes": ["The highest energy at which Ba 5p holds most of the states is −10.57 eV, and the next band begins 6.20 eV above that."]}, "run_times": {"this_property": ["Our DFT code, r²SCAN single point with density of states, 2 runs (10 atoms, 5×5×5 k-mesh, 12×12×12 k-mesh for the density of states): 7 to 8 s each on 16 vCPUs (AMD EPYC).", "Of these, the runs added for the analysis of the shells (methods run: r²SCAN) used 2.1 vCPU-minutes.", "Of these, the runs added for the analysis of the band edges (methods run: r²SCAN) used 1.9 vCPU-minutes.", "A calculation may also rest on runs that weren't added for it."]}}